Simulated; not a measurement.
{"formula": "K3In3SnS8", "space_group": "R-3m", "property": "effective masses", "method": {"name": "r²SCAN+rVV10 without spin–orbit coupling or phonons, as the bare bands' conductivity masses, averaged over each edge's carriers at 300 K", "program": "The DFT code and BoltzTraP2 26.3.1", "known_error": "In our tests against HSE06 with spin–orbit coupling, r²SCAN's mean masses were 8% off for the electrons of 12 semiconductors and 13% off for the holes of nine, which were mostly too light."}, "notes": ["A carrier's mass is the harmonic mean over directions.", "The distance to the next band is the least at one k-point, among the states within 0.1 eV of the edge.", "Coordinates of k are in the reciprocal axes of the conventional cell.", "The remaining notes are on the crystal's structure and ground state.", "The gap in r²SCAN+rVV10 is typically 20 to 30% too narrow, by our tests."], "structure": {"cell": {"a": 7.618, "c": 22.252}, "sites": [["K", "9d", 0.5, 0, 0.5], ["In", "9e", 0.5, 0, 0], ["Sn", "3a", 0, 0, 0], ["S", "6c", 0, 0, 0.2686], ["S", "18h", 0.1635, 0.8365, 0.0646]], "relaxed_in": "r²SCAN+rVV10", "starting_structure": "a calculated one from the Alexandria database"}, "values": {"electron_mass_mₑ": 0.47, "electron_masses_by_direction_mₑ": {"in the ab plane": 0.41, "along c": 0.72}, "electron_density_of_states_mass_mₑ": 0.47, "effective_density_of_conduction_states_at_300_K_per_cm3": 8.1e+18, "conduction_bottom_at": "Γ", "distance_to_the_next_conduction_band_eV": 0.81, "hole_mass_mₑ": 0.94, "hole_masses_by_direction_mₑ": {"in the ab plane": 0.65, "along c": 8.9}, "hole_density_of_states_mass_mₑ": 6.1, "effective_density_of_valence_states_at_300_K_per_cm3": 3.8e+20, "valence_top_at": "near k = (0.33, 0, 0.58)", "distance_to_the_next_valence_band_eV": 0.0}, "ground_state": {"method": "r²SCAN+rVV10", "program": "dft", "energy_above_hull_meV_per_atom": 6, "magnetic_order": "none"}, "run_times": {"this_property": ["r²SCAN+rVV10 single point with band energies, 6 runs (15 atoms, 25 k-points): from 8 s (bands at 28 k-points) to 23 s (bands at 320 k-points) on 16 vCPUs (Intel Xeon), summing to 99 s.", "r²SCAN+rVV10 single point with band energies (15 atoms, 25 k-points, bands at 1 k-point): 13 s on 4 vCPUs (Intel Xeon).", "BoltzTraP2, band interpolation and Boltzmann transport (15 atoms, 8 bands, 466 irreducible k-points): 15 s on 4 vCPUs (AMD EPYC).", "Together these used 28 vCPU-minutes."]}}